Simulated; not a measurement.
{"series": "Capture at the levels of Mg_Hf–Ta_Hf in Hf₀.₅Zr₀.₅O₂ in hafnia's polar orthorhombic form, with Hf and Zr in alternate (001) planes", "what_changes": "the charge", "about": "These values are gathered from the members' own records, and the series may have further members that aren't given here. A pair of members is compared in the methods that have both. The methods disagree on it if two put it in opposite orders, each by more than any stated margin, and it's otherwise too close to tell if one is within that margin. Signs are counted likewise. A percentage is null where the mean size is within the margin. Agreement between methods doesn't show that they're right.", "quantities": [{"quantity": "the level above the valence band, in eV", "methods_and_checks": ["DFT, in supercells of 120 to 224 sites, with the screened hybrid HSE06, r²SCAN with 1/ε∞ of exact exchange (DD-r²SCAN), the middle-range hybrid HISS and plain r²SCAN. Each has its own band edges and its own curves, along the line between the two charges' minima. A small v is a vacancy. HSE06's levels passed their lab check, missing 55 measured ones, mostly in Si, Ge and GaN, by 0.13 eV on average (10% of the gap), while HISS's and r²SCAN's failed it. HSE06's differences within a host missed by 0.14 eV, nearly their own mean size, its only three in oxides were about 0.4 eV too shallow, and no gate oxide or silicon nitride was checked."], "members": [{"member": "(+2/+1)", "note": "Its own record has further notes. It's outside the gap in r²SCAN.", "HSE06": 0.56, "DD-r²SCAN": 0.97, "HISS": 1.12}, {"member": "(0/-1)", "note": "0 is never the stable charge.", "HSE06": 0.95, "DD-r²SCAN": 1.39, "HISS": 1.54, "r²SCAN": 0.25}, {"member": "(-1/-2)", "HSE06": 4.99, "DD-r²SCAN": 5.33, "HISS": 5.52, "r²SCAN": 4.26}, {"member": "(-2/-3)", "note": "-3 is never the stable charge. Its own record has further notes. It's outside the gap in r²SCAN.", "HSE06": 5.38, "DD-r²SCAN": 5.84, "HISS": 6.24, "r²SCAN": 4.51}]}, {"quantity": "the mean of the two charges' relaxation energies, in eV", "methods_and_checks": ["DFT, in supercells of 120 to 224 sites, with the screened hybrid HSE06, r²SCAN with 1/ε∞ of exact exchange (DD-r²SCAN), the middle-range hybrid HISS and plain r²SCAN. Each has its own band edges and its own curves, along the line between the two charges' minima. A small v is a vacancy. These missed their lab check: 20 in HSE06, mostly in GaN, were too large by 0.17 eV on average (53% of their mean), as an offset and not a factor, though changes within a host were good to 28%."], "members": [{"member": "(+2/+1)", "note": "Its own record has further notes. HSE06's, DD-r²SCAN's and r²SCAN's rest on an extended curve.", "HSE06": 1.33, "DD-r²SCAN": 1.43, "HISS": 1.55}, {"member": "(0/-1)", "note": "0 is never the stable charge. HSE06's, DD-r²SCAN's and r²SCAN's rest on an extended curve.", "HSE06": 1.34, "DD-r²SCAN": 1.44, "HISS": 1.55, "r²SCAN": 1.03}, {"member": "(-1/-2)", "note": "r²SCAN's rests on an extended curve.", "HSE06": 0.87, "DD-r²SCAN": 0.93, "r²SCAN": 0.72}, {"member": "(-2/-3)", "note": "-3 is never the stable charge. Its own record has further notes. r²SCAN's rests on an extended curve.", "HSE06": 1.18, "DD-r²SCAN": 1.27, "HISS": 1.37, "r²SCAN": 0.96}]}, {"quantity": "the classical barrier to capturing an electron, in eV, where the level is in the gap and the curves give one under 2.5", "methods_and_checks": ["DFT, in supercells of 120 to 224 sites, with the screened hybrid HSE06, r²SCAN with 1/ε∞ of exact exchange (DD-r²SCAN), the middle-range hybrid HISS and plain r²SCAN. Each has its own band edges and its own curves, along the line between the two charges' minima. A small v is a vacancy. These missed their lab check: half of 16 in HSE06 were 0.12 to 2.3 eV where the measured activation energy is under 0.09, so a high one doesn't show that the real capture is slow."], "members": [{"member": "(+2/+1)", "note": "Its own record has further notes."}, {"member": "(0/-1)", "note": "0 is never the stable charge."}, {"member": "(-1/-2)", "note": "DD-r²SCAN's rests on an extended curve.", "HSE06": 0.02, "DD-r²SCAN": 0.0, "HISS": 0.0, "r²SCAN": 0.09}, {"member": "(-2/-3)", "note": "-3 is never the stable charge. Its own record has further notes."}]}, {"quantity": "the classical barrier to capturing a hole, in eV, where the level is in the gap and the curves give one under 2.5", "methods_and_checks": ["DFT, in supercells of 120 to 224 sites, with the screened hybrid HSE06, r²SCAN with 1/ε∞ of exact exchange (DD-r²SCAN), the middle-range hybrid HISS and plain r²SCAN. Each has its own band edges and its own curves, along the line between the two charges' minima. A small v is a vacancy. These missed their lab check: half of 16 in HSE06 were 0.12 to 2.3 eV where the measured activation energy is under 0.09, so a high one doesn't show that the real capture is slow."], "members": [{"member": "(+2/+1)", "note": "Its own record has further notes. DD-r²SCAN's rests on an extended curve.", "DD-r²SCAN": 0.03, "HISS": 0.03}, {"member": "(0/-1)", "note": "0 is never the stable charge. HSE06's, DD-r²SCAN's and r²SCAN's rest on an extended curve.", "HSE06": 0.02, "DD-r²SCAN": 0.0, "HISS": 0.0}, {"member": "(-1/-2)", "note": "HSE06's is over 2.5."}, {"member": "(-2/-3)", "note": "-3 is never the stable charge. Its own record has further notes. HSE06's is over 2.5."}]}]}